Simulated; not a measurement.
{"formula": "RbMg(CO3)F", "space_group": "P-62m", "property": "refractive index and optical absorption", "method": {"name": "r²SCAN by independent particles, moved to HSE06's gap, without excitons, local fields, phonons or spin–orbit coupling", "program": "dft", "known_error": "In our tests on 54 crystals with direct gaps over 1.2 eV, it missed the refractive index measured below the gap by 3% on average, while Abbe numbers were about a quarter too high, and absorption near the edge was often only half the measured."}, "notes": ["Local fields, which are strong in a molecule or a molecular ion, would lower the index most along its bonds, and can halve the birefringence, though they hardly changed a carbonate's.", "The onsets share the error of HSE06's gap. In our tests on 19 crystals other than halides to which it gave over 6 eV, HSE06 missed the measured gap, mostly an edge of absorption, by 0.65 eV on average, and was usually too narrow.", "The remaining notes are on the crystal's structure and ground state.", "The gap in r²SCAN is typically 20 to 30% too narrow, by our tests."], "values": {"refractive_index_at_long_wavelengths": 1.54, "electronic_permittivity": 2.36, "refractive_index_at_589_nm": 1.55, "refractive_index_at_589_nm_by_polarisation": {"across c": 1.59, "along c": 1.46}, "birefringence_at_long_wavelengths": 0.117, "birefringence_at_589_nm": 0.123, "abbe_number": 78, "onset_of_direct_absorption_at_1_per_μm_eV": 8.37, "onset_above_band_gap_eV": 1.59, "onset_of_direct_absorption_at_10_per_μm_eV": 8.5, "direct_absorption_at_589_nm_per_μm": 0, "efficiency_of_an_ideal_solar_cell_0.5_μm_thick_by_direct_absorption_percent": 0.0}, "structure": {"cell": {"a": 9.017, "c": 3.934}, "sites": [["Rb", "3f", 0.3846, 0, 0], ["Mg", "3g", 0.7211, 0, 0.5], ["C", "1b", 0, 0, 0.5], ["C", "2d", "1/3", "2/3", 0.5], ["O", "3g", 0.1425, 0, 0.5], ["O", "6k", 0.2012, 0.6849, 0.5], ["F", "3f", 0.7233, 0, 0]], "relaxed_in": "r²SCAN", "starting_structure": "a measured one from the Crystallography Open Database"}, "ground_state": {"method": "r²SCAN", "program": "dft", "energy_above_hull_meV_per_atom": 0, "magnetic_order": "none"}, "notes_on_the_results": {"notes": ["Every transition is moved up by 1.20 eV, which makes the least direct gap 6.80 eV, as in HSE06. The band gap in HSE06 is 6.78 eV, and without phonons nothing is absorbed between the two.", "The transition across r²SCAN's least direct gap, at Γ, is forbidden or nearly so: its Kane energy 2|p|²/m is under 0.01 eV. The first transition at that point whose mean Kane energy is 1 eV or more lies 1.66 eV higher.", "Direct absorption that is under 1 per μm, but can still matter in a thick piece, begins at the least direct gap of 6.80 eV.", "Some polarisation reaches 1 per μm at 8.36 eV, and at 8.74 eV all of them do, a spread of 0.39 eV. By axis, it is first reached at 8.36 eV across c and 8.74 eV along c.", "Up to 14 eV, the mean ε₂, smoothed, has peaks of 5.2 at 9.1 eV and 1.3 at 10.6 eV."]}, "run_times": {"this_property": ["HSE06 single point with band energies (21 atoms, 20 k-points, bands at 4 k-points): 18 s on 16 vCPUs (AMD EPYC).", "r²SCAN single point with independent-particle optics, 2 runs (21 atoms, 63 k-points): 18 s (1 k-point for the optics, 43 empty bands) and 6.8 min (65 empty bands) on 4 vCPUs (AMD EPYC).", "Together these used 33 vCPU-minutes."]}}